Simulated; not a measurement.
{"formula": "Ir2Al9", "space_group": "P2_1/c", "property": "optical response and colour of a metal", "method": {"name": "r²SCAN", "program": "dft", "known_error": "In our tests on 21 metals, its reflectance near 633 nm missed the measured one by 4 percentage points in the median, but by 19 to 28 in copper, TiN and AuAl₂, and in an earlier test by 38 in VN."}, "notes": ["The spectrum is that of independent particles, without local fields or spin–orbit coupling. The free electrons' damping isn't calculated, but taken as 0.1 eV. The transitions between bands are smeared by 0.1 eV, and their lifetimes, which would smooth peaks and dips, are left out.", "A reflectance is a flat surface's at normal incidence, and the colour is that of its mirror reflection in daylight. They and ε are means over polarisations. The film is free-standing and has that mean ε, and the sunlight is AM1.5G. The sphere is far smaller than the wavelength, and a value for a range is a mean over photon energy. The dip is the lowest clear local minimum from 390 to 750 nm, and its place is only rough.", "The lowest plasmon is taken as the first energy at which ε₁ rises through zero with an ε₂ under 2, or under 5 if that zero is sharp. The strongest peak of energy loss can lie far higher. Over 8 eV ε₁ often grazes zero, so the plasmon can be many eV wide, and another zero could have counted. Its energy hasn't been tested against measurement."], "structure": {"cell": {"a": 6.356, "b": 6.434, "c": 8.709, "beta": 95.09}, "sites": [["Ir", "4e", 0.2637, 0.1233, 0.8312], ["Al", "2a", 0, 0, 0], ["Al", "4e", 0.0984, 0.714, 0.2258], ["Al", "4e", 0.2142, 0.1045, 0.5393], ["Al", "4e", 0.3879, 0.6933, 0.4983], ["Al", "4e", 0.4023, 0.0198, 0.2719]], "relaxed_in": "r²SCAN", "starting_structure": "a guess, made by putting other elements into another crystal's structure, and relaxing or resizing it with learned potentials"}, "values": {"unscreened_plasma_energy_of_free_electrons_eV": 3.13, "least_unscreened_plasma_energy_over_polarisations_eV": 2.43, "polarisation_of_plasmon_and_onset": "in the direction in which the crystal conducts best", "lowest_plasmon_eV": 18.31, "interband_onset_eV": null, "reflectance_percent": {"450 nm": 57, "550 nm": 54, "633 nm": 55, "650 nm": 56}, "permittivity_at_633_nm": {"ε1": 5.3, "ε2": 26}, "dip_in_reflectance": {"wavelength_nm": 560, "reflectance_percent": 54}, "interband_ε2": {"0.5 eV": 45, "0.75 eV": 34, "1 eV": 31, "1.25 eV": 34, "1.5 eV": 31, "2 eV": 25, "3 eV": 23, "5 eV": 9.6}, "colour_CIELAB": {"L*": 79, "a*": 1, "b*": -3, "C*": 3}, "sunlight_absorbed_by_an_opaque_piece_percent": 43, "daylight_through_a_10_nm_film_percent": 17, "width_of_hyperbolic_range_eV": 0.0, "absorption_of_a_small_sphere_in_water_um2_per_um3": {"400 to 700 nm": 9.7, "700 to 1350 nm": 3.7}, "mean_interband_ε2_from_800_to_2500_nm": 34}, "ground_state": {"method": "r²SCAN", "program": "dft", "energy_above_hull_meV_per_atom": 0, "magnetic_order": "none"}, "notes_on_the_results": {"notes": ["The free electrons' plasma energy is 3.13 eV (3.8 nearly perpendicular to the bc plane, 3.0 at 6° from c and 2.4 along b). The plasmon is given for light polarised in the direction in which the crystal conducts best. That polarisation's ε₁ first rises through zero at 0.92 eV, but with an ε₂ of 29 that is too damped to count as a plasmon. The lowest zero that is sharp, or has little loss, is the plasmon at 18.31 eV.", "For light polarised in the direction in which the crystal conducts best, the ε₂ of the transitions between bands is already over 1 at 0.3 eV, the lowest energy that is looked at, so no onset is given. A clear window, in which it stays under 1 just above the plasmon, is looked for only where the plasmon lies under 5 eV.", "At 633 nm, depending on the polarisation, the reflectance runs from 53 to 58%, a contrast of 5 points.", "The absorption of a small sphere of it in water has no strong, clear peak between 0.5 and 5 eV, but rises to 56 μm² per μm³ by 5 eV. The sphere's plasmon needs ε₁ near −3.5 and a small ε₂.", "From 2.36 eV to 3.03 eV, ε₁ is negative for one polarisation and positive for another, and that is the widest of several such stretches. But to count as hyperbolic it has to be larger in size than ε₂ in both, and no such range is 0.05 eV wide. Within that stretch it comes nearest at 2.72 eV, where ε is −4.7 + 26i nearly perpendicular to the ab plane and 5.0 + 27i along b.", "The remaining notes are on the crystal's structure and ground state.", "The crystal's relaxation began in space group Pc with 22 atoms in the primitive cell, and ended within 0.03 Å of the higher symmetry of space group P2_1/c."]}, "run_times": {"this_property": ["r²SCAN single point with independent-particle optics (22 atoms, 168 k-points, 84-point k-mesh for the optics, 188 bands, k·p interpolation between the k-points): 51 s on 16 vCPUs (AMD EPYC)."]}}